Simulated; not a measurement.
{"formula": "La5RuSn2", "space_group": "Pbam", "property": "surface energy and work function", "of": {"face": "(0 1 0)", "termination": "La, with Sn at 0.32 Å beneath it as cut"}, "method": {"name": "r²SCAN on a slab", "program": "dft", "known_error": "In our r²SCAN tests, work functions were 0.2 eV too low on average and up to 0.7 (37 faces of 16 crystals), and five elements' mean surface energies within 21% of measurement; compounds' are untested."}, "notes": ["The surface stress is rough: in our test on one face of a metal, it went from 0.8 to 1.9 N/m with the mesh and the thickness.", "The cut breaks 14.8 La–Sn (3.43 to 3.44 Å) and 4.9 La–La (3.99 Å) bonds per nm², for the two new faces together.", "The slab is bare and stoichiometric. A learned potential (PET-OMat) chose its cut and starting positions, from which r²SCAN relaxed it. A reconstruction may have been missed, and no other thickness was tried.", "The values leave out spin–orbit coupling."], "values": {"surface_energy_J_per_m2": 0.86, "work_function_eV": 2.85, "tensile_surface_stress_averaged_over_directions_N_per_m": 0.3, "outer_atoms_move_out_from_slab_middle_A": {"La": -0.13}}, "structure": {"cell": {"a": 8.375, "b": 12.643, "c": 4.826}, "sites": [["La", "2a", 0, 0, 0], ["La", "4g", 0.1253, 0.3042, 0], ["La", "4h", 0.1921, 0.5664, 0.5], ["Ru", "2c", 0, 0.5, 0], ["Sn", "4h", 0.0845, 0.8294, 0.5]], "relaxed_in": "r²SCAN", "starting_structure": "a calculated one from the Alexandria database", "slab": {"atoms": 16, "thickness_A": 12.6, "surface_cell": {"a": 4.83, "b": 8.38, "gamma": 90.0}}}, "ground_state": {"method": "r²SCAN", "program": "dft", "energy_above_hull_meV_per_atom": 0, "magnetic_order": "none"}, "run_times": {"this_property": ["The learned potential PET-OMat, first guess at the structure, which DFT may not use (16 atoms): 11 s on 4 vCPUs (AMD EPYC).", "The learned potential PET-OMat, screening and relaxations of candidate slabs, 3 runs (at most 112 atoms): from 33 s (1 face) to 4.3 min (14 faces) on 16 vCPUs (Intel Xeon), summing to 6.3 min.", "r²SCAN relaxation in a fixed cell, 5 runs (cell with vacuum): from 75 s (16 atoms, 40 k-points, 5 steps) to 5.0 min (64 atoms, 12 k-points, 10 steps) on 16 vCPUs, summing to 18 min.", "r²SCAN single point, 9 runs: from 74 s (16 atoms, 84 k-points, cell with vacuum) to 6.6 min (64 atoms, 24 k-points, cell with vacuum) on 16 vCPUs (Intel Xeon), summing to 30 min.", "Together these used 14 vCPU-hours.", "These runs were for 5 cuts of its faces together."]}}